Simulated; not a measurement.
{"formula": "Cu6SnO8", "space_group": "Fm-3m", "property": "magnetic ordering temperature, exchange couplings and magnons", "method": {"name": "r²SCAN linear response, with a classical Monte Carlo", "program": "The DFT code and UppASD 6.0.2"}, "notes": ["These values belong to the calculated collinear order, which may well not be the real one, and another order would have others.", "The spins are turned slightly, with all the electrons free to relax, and the energy is mapped on E = −Σ J e·e over pairs of unit vectors, so a positive J favours parallel spins.", "The response leaves out the U with which the crystal was relaxed.", "The model leaves out anisotropy, which can hold a collinear order against a small gain.", "The Curie–Weiss temperature is much rougher than an ordering temperature, and can have the wrong sign where couplings compete.", "A coupling's neighbours are the number of such pairs that an atom of its first site has, on average.", "With the same couplings, quantum spins S would have mean-field and Curie–Weiss temperatures (S + 1)/S times as large as these classical ones.", "The values leave out spin–orbit coupling.", "The remaining notes are on the crystal's structure and ground state.", "In our tests on ten oxides and oxychlorides of divalent Cu, the gap in r²SCAN with a U missed measured ones by 0.4 eV on average, and was from 1.0 too narrow to 0.4 too wide.", "r²SCAN+U can choose the wrong magnetic order, or give one to a crystal that really has none."], "caution": "Some of these results are doubtful; see the notes after them.", "values": {"neel_temperature_K": null, "mean_field_temperature_K": null, "curie_weiss_temperature_K": -205, "model_keeps_the_order": false, "magnon_bandwidth_meV": null, "mean_spins_with_what_they_induce_μB": {"Cu": 0.8}, "chief_couplings": [{"pair": "Cu–Cu", "distance_Å": 3.24, "neighbours": 2.67, "spins": "opposed", "J_meV": -7.07}, {"pair": "Cu–Cu", "distance_Å": 3.24, "neighbours": 2.67, "spins": "opposed", "J_meV": -4.96}, {"pair": "Cu–Cu", "distance_Å": 3.24, "neighbours": 2.67, "spins": "parallel", "J_meV": -2.28}, {"pair": "Cu–Cu", "distance_Å": 4.58, "neighbours": 4, "spins": "67% opposed", "J_meV": -5.66}, {"pair": "Cu–Cu", "distance_Å": 4.58, "neighbours": 0.667, "spins": "parallel", "J_meV": 4.49}, {"pair": "Cu–Cu", "distance_Å": 4.58, "neighbours": 1.33, "spins": "parallel", "J_meV": 0.56}, {"pair": "Cu–Cu", "distance_Å": 5.61, "neighbours": 16, "spins": "33% opposed", "J_meV": {"from": -0.86, "to": 1.85}}, {"pair": "Cu–Cu", "distance_Å": 6.48, "neighbours": 12, "spins": "67% opposed", "J_meV": {"from": -0.48, "to": 0.61}}, {"pair": "Cu–Cu", "distance_Å": 7.25, "neighbours": 16, "spins": "67% opposed", "J_meV": {"from": -0.13, "to": 0.42}}]}, "structure": {"cell": {"a": 9.167}, "sites": [["Cu", "24d", 0, 0.25, 0.25], ["Sn", "4a", 0, 0, 0], ["O", "32f", 0.1391, 0.1391, 0.1391]], "relaxed_in": "r²SCAN+U (U = 3 eV on Cu)", "starting_structure": "a calculated one from the Materials Project"}, "ground_state": {"method": "r²SCAN+U", "program": "dft", "energy_above_hull_meV_per_atom": 57, "magnetic_order": "antiferromagnetic"}, "notes_on_the_results": {"notes": ["In this calculation it is an insulator.", "All of one atom's couplings add up to: Cu +37.1 meV. In such a sum each counts as positive where it favours this order. The model fades them out between 7 and 14 Å, and each sum is of the faded ones, though the chief couplings are given whole. Pairs that the crystal's symmetry relates have different couplings in this order, which no Heisenberg model on a rigid lattice would give. One cause may be that the order strains the cell, so that the pairs' lengths differ from those listed by up to 0.13 Å. The couplings are therefore averaged for all but the magnons, and then add up to: Cu +24.3 meV. In the model, parallel spins lie 39 meV per spin above this order, with the structure held.", "Cooled in UppASD, the model ends in another collinear order, 0.69 meV per spin below this order. That gain is 5.4% of the cooled state's energy. In that state the Cu–Cu pairs at 3.24 Å that are opposed in this order have a mean cosine of 0.00, and the Cu–Cu pairs at 3.24 Å that are parallel in this order have a mean cosine of 0.00.", "In a classical Monte Carlo (UppASD) the cooled state orders at 43 K, against 99 K in mean field. Since that state isn't the collinear order that was calculated, neither of its temperatures is given as a value. Couplings from small turns may not hold so far from the calculated order, so they suggest only that turning some spins would lower it.", "The response is on a k-mesh of 80 points, with a smearing of 0.05 eV.", "On Cu, r²SCAN's magnons are probably too high, as Sr₂CuO₂Cl₂'s are by nearly half.", "The remaining notes are on the crystal's structure and ground state.", "The crystal's relaxation began in space group R-3m with 15 atoms in the primitive cell, and ended within 0.03 Å of the higher symmetry of space group Fm-3m.", "In its magnetic order, a distortion shifts atoms by up to 0.07 Å, which is averaged out in the structure that is given."]}, "run_times": {"this_property": ["r²SCAN single point (30 atoms, 36 k-points, spin-polarised, light settings): 51 s on 16 vCPUs (AMD EPYC).", "r²SCAN single point with exchange couplings (30 atoms, 80 k-points, spin-polarised): 6.9 min on 16 vCPUs (Intel Xeon).", "UppASD, classical Heisenberg Monte Carlo temperature scan with the model's ground state and spin waves (12 spins and 2,076 couplings per cell, supercells of some thousands of spins): 4.3 min on 2 vCPUs (AMD EPYC).", "Together these used 2.2 vCPU-hours."]}}